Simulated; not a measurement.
{"formula": "Sr3InCrO6", "space_group": "R-3c", "property": "a calculation that gave no result", "of": {"calculation": "magnetocrystalline anisotropy", "settings": {"functional": "r2SCAN", "self-consistent": false}}, "method": {"name": "magnetocrystalline anisotropy, for the crystal as relaxed in r²SCAN+U (U = 1 eV on Cr)", "program": "dft"}, "notes": ["The remaining notes are on the crystal's structure and ground state.", "In our tests on oxides, the gap in r²SCAN with a U missed measured ones by 0.5 eV on average, and was about as often too wide as too narrow.", "r²SCAN+U can choose the wrong magnetic order, or give one to a crystal that really has none."], "structure": {"cell": {"a": 9.693, "c": 11.169}, "sites": [["Sr", "18e", 0.3661, 0, 0.25], ["In", "6a", 0, 0, 0.25], ["Cr", "6b", 0, 0, 0], ["O", "36f", 0.0207, 0.1729, 0.3886]], "relaxed_in": "r²SCAN+U (U = 1 eV on Cr)", "starting_structure": "a calculated one from the Materials Cloud three-dimensional crystals database, as copied in the data set Massive Atomic Diversity"}, "ground_state": {"method": "r²SCAN+U", "program": "dft", "energy_above_hull_meV_per_atom": 0, "magnetic_order": "antiferromagnetic"}, "notes_on_the_results": {"notes": ["The anisotropy is not settled, since the spins' response to spin–orbit coupling comes out unstable in second variation. Self-consistent runs, which don't need that response, weren't made. An unstable response may be the method's fault, or the calculated collinear order may be no minimum."]}, "run_times": {"this_calculation": ["r²SCAN single point with force-theorem magnetic anisotropy, stopped by an error, 3 runs (22 atoms, 32 k-points, spin-polarised): 26 to 41 s each on 16 vCPUs, summing to 93 s.", "r²SCAN single point (22 atoms, 32 k-points, spin-polarised): 23 s on 4 vCPUs (AMD EPYC).", "pymatgen, Ewald sums of magnetic dipoles: 1 s on 4 vCPUs (AMD EPYC).", "Together these used 26 vCPU-minutes."]}}